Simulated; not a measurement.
{"formula": "MoTe2", "space_group": "P-6m2", "property": "point defect", "of": {"defect": "F on Te's site", "site": ["Te", "2h", "1/3", "2/3", 0.0815]}, "method": {"name": "HSE06 supercell at one k-point, with the atoms held where r²SCAN+rVV10 left them after a search in PBEsol, and corrected for its size", "program": "VASP 6.6.1, with our DFT code for the band gap and the permittivities, and pydefect 0.10.1 for the correction", "known_error": "Twenty donors' levels were 0.13 eV from measured ones on average, but the eight deeper than 0.1 eV were 0.3 off and the worst 1.2."}, "notes": ["Only the nearest neighbours are listed, so longer bonds may be left out.", "The remaining notes are on the crystal's structure and ground state.", "Without spin–orbit coupling, a narrow gap in r²SCAN+rVV10 of a compound of Sb, Te, Hg or Tl can be too wide as well as too narrow."], "caution": "Some of these results are doubtful; see the notes after them.", "values": {"host_band_gap_eV": 1.28, "transition_levels": [{"charges": "+1/0", "above_valence_band_eV": 0.54, "below_conduction_band_eV": 0.74}]}, "structure": {"cell": {"a": 3.54, "c": 22.015}, "sites": [["Mo", "1a", 0, 0, 0], ["Mo", "2h", "1/3", "2/3", 0.3222], ["Te", "2g", 0, 0, 0.2406], ["Te", "2g", 0, 0, 0.4037], ["Te", "2h", "1/3", "2/3", 0.0815]], "relaxed_in": "r²SCAN+rVV10", "starting_structure": "a calculated one from the Alexandria database"}, "ground_state": {"method": "r²SCAN+rVV10", "program": "our DFT code", "energy_above_hull_meV_per_atom": 11, "magnetic_order": "none"}, "notes_on_the_results": {"notes": ["Charges from +1 to −1 were calculated, in a supercell of 81 atoms whose images lie 10.6 Å apart. There, at one mean-value k-point, away from Γ, VASP relaxed eleven defect structures with PBEsol, and then, with r²SCAN+rVV10, the best at each charge that the defect held. A relaxation stops, often at its first step in the second functional, once it is predicted to gain under 4 meV more in the first or 8 meV in the second, and that gain is counted. One that runs out of steps may have up to 50 meV left. The size correction (after Kumagai and Oba) uses a static permittivity of 7.2 to 19.6 by axis. Of three sites it is on the one that is lowest at a charge of +1, by 0.02 and 0.11 eV in PBEsol. Its other charges were started only there, and on another site its levels may differ.", "VASP then ran HSE06 on four of the defect's structures and on the perfect cell, with the atoms held. Those are the states that were stable in r²SCAN or might become so, and the hybrid hasn't tested any other charge. The valence-band top is the perfect cell's highest level, moved by r²SCAN's step from its k-point to the true top, and the gap of 1.3 eV is HSE06's by our DFT code. These values leave out spin–orbit coupling, which narrows the ground state's gap by 0.02 eV.", "As the Fermi level rises through the gap, the defect's charge goes from +1 to 0. (+1/0) lies 0.54 eV above the valence-band top and 0.74 eV below the conduction-band bottom. No negative state was found to be stable in the gap (though the crossing (0/−1) lies only 0.11 eV inside the conduction band).", "Counting from the valence-band top, the study from r²SCAN+rVV10's energies, in the same gap, has (+1/0) at 0.72 eV.", "At a charge of +1, it has 3 Mo at 2.26 Å, where Te had 3 Mo at 2.72 Å, and lies 0.7 Å off the site. At a charge of 0, with one unpaired electron and 71% of the atoms' spin on one Mo, it has 3 Mo at 2.17 to 2.91 Å, where Te had 3 Mo at 2.72 Å, and lies 0.7 Å off the site.", "The remaining notes are on the crystal's structure and ground state.", "The crystal lies 11 meV per atom above another structure of this formula, a measured one (COD 9009147) in space group P6_3/mmc."]}, "run_times": {"this_property": ["Our DFT code, r²SCAN single point, 2 runs (9 atoms): 6 s (49 k-points) and 12 s (242 k-points) on 4 vCPUs (AMD EPYC).", "Our DFT code, r²SCAN single point with band energies, 3 runs (9 atoms): from 11 s (128 k-points, bands at 4 k-points) to 22 s (162 k-points, bands at 75 k-points) on 4 vCPUs (AMD EPYC), summing to 47 s.", "Our DFT code, HSE06 single point with band energies (9 atoms, 128 k-points, bands at 3 k-points): 1.9 min on 16 vCPUs (AMD EPYC).", "Our DFT code, HSE06 single point (9 atoms, 128 k-points): 57 s on 16 vCPUs (AMD EPYC).", "Our DFT code, r²SCAN DFPT Γ-point phonons, permittivity and Born charges with their ground state (9 atoms, 162 k-points, further k-points of its own for the field's response): 67 s on 16 vCPUs (AMD EPYC).", "pydefect, finite-size charge corrections, 15 runs: 2 to 7 s each on 4 vCPUs, summing to 53 s.", "Its runs, timed or not, include those on the perfect crystal, and the semilocal search for the defect's structures."]}}